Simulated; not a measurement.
{"formula": "CaAu2Sn", "space_group": "P6_3/mmc", "property": "plasma frequency and Fermi velocity", "method": {"name": "r²SCAN", "program": "The DFT code and BoltzTraP2 26.3.1", "known_error": "In our tests on 28 metals, its plasma frequencies missed the measured ones by 13% in the median and were mostly too high, most of all in the magnets Fe and FeSn, at 1.7 and 2.6 times the measured."}, "notes": ["BoltzTraP2 interpolated the bands from 640 irreducible k-points. The sums over the Fermi surface are at 300 K, without spin–orbit coupling. The plasma frequency is Drude's, unscreened. All electrons are taken to have one mean free path λ, which isn't calculated. Correlations that make electrons heavier are left out."], "caution": "The crystal's structure or ground state is in some doubt; see the notes after the results.", "structure": {"cell": {"a": 4.731, "c": 9.275}, "sites": [["Ca", "2c", "1/3", "2/3", 0.25], ["Au", "4f", "1/3", "2/3", 0.594], ["Sn", "2a", 0, 0, 0]], "relaxed_in": "r²SCAN", "starting_structure": "a calculated one from the Alexandria database"}, "values": {"plasma_frequency_eV": 5.27, "rms_fermi_velocity_1e5_m_per_s": 7.17, "resistivity_times_mean_free_path_1e-16_ohm_m2": 13.6, "lowest_plasma_frequency_eV": 4.32, "highest_plasma_frequency_eV": 5.69, "resistivity_times_mean_free_path_along_best_axis_1e-16_ohm_m2": 12.6, "resistivity_times_mean_free_path_along_worst_axis_1e-16_ohm_m2": 16.3}, "ground_state": {"method": "r²SCAN", "program": "dft", "energy_above_hull_meV_per_atom": 20, "magnetic_order": "none"}, "notes_on_the_results": {"notes": ["The plasma frequency is 5.69 eV in the ab plane and 4.32 along c, with a root mean square of 5.27. On their own k-mesh, these sums have 0.47 states per eV and atom at the Fermi level.", "The resistivity times λ is 12.6 × 10⁻¹⁶ Ω m² in the ab plane and 16.3 along c, with a harmonic mean of 13.6.", "The remaining notes are on the crystal's structure and ground state.", "Learned potentials relaxed some other structures of this formula and put them higher, and DFT didn't calculate them, so one may still be lower."]}, "run_times": {"this_property": ["r²SCAN single point with band energies, 2 runs (8 atoms, 405 k-points): 14 s (bands at 42 k-points) and 18 s (bands at 96 k-points) on 4 vCPUs (AMD EPYC).", "r²SCAN single point with band energies, 5 runs (8 atoms, 405 k-points): from 8 s (bands at 320 k-points) to 16 s (bands at 640 k-points) on 16 vCPUs (AMD EPYC), summing to 56 s.", "BoltzTraP2, band interpolation and Boltzmann transport, 4 runs (8 atoms, 7 bands): from 9 s (252 irreducible k-points) to 12 s (640 irreducible k-points) on 4 vCPUs (Intel Xeon), summing to 44 s.", "Together these used 20 vCPU-minutes."]}}